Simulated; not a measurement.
{"material": "monolayer WSi₂N₄ on CoSi₂(111)", "family": "contacts to monolayer semiconductors", "design": {"channel": "WSi2N4", "contact": "CoSi2", "face": null}, "system": "monolayer WSi₂N₄ on CoSi₂(111)", "channel": "WSi₂N₄", "contact": "CoSi₂", "contact_structure": "fluorite", "contact_face": "(111)", "method": "One unstrained sheet on a slab of the contact, relaxed in r²SCAN+rVV10 by our DFT code, with 0.1 eV of Gaussian smearing, from a structure that the learned potential PET-MAD had chosen and relaxed. The free sheet's HSE06 band edges, with spin–orbit shifts from r²SCAN in VASP, are placed by the electrostatic potential at the sheet's innermost atoms. The values are the cells' weighted mean.", "check_against_measurements": {"summary": "Against published spectra of 18 monolayers on clean conductors (such as those of Bruix et al.), hole barriers were 0.20 eV off (root mean square, and 0.64 at worst), and the change from one channel to another 0.13 eV off, while three monolayer transistors' electron barriers (Xing et al. and Liu et al.) were 0.16 to 0.63 eV under the calculated ones. The change from one contact to another is much less sure: in those spectra it was 0.23 eV off, no better than predicting no change (0.20), and in devices, mostly of thicker flakes that were calculated as one sheet, it was 0.34 eV off against 0.42, a gain that rests on one laboratory's series, with only 5 of 14 large calculated changes measured at half their size or more. One more measured contact gave no result, as its relaxation didn't settle. A later comparison, with one spectrum each of MoSSe, WSSe, PtTe₂, phosphorene, arsenene and PbI₂ (such as that of Sakano et al.), was worse: their hole barriers were 0.38 eV off (0.73 for phosphorene), and a change of channel 0.41 eV, against 0.73 for predicting none. Beyond those, only the dichalcogenides of Mo and W, PtSe₂, InSe and GaSe were compared. The other properties, the metallic compounds and most of the other contacts weren't.", "properties": {"electron barrier": {"bar": "missed, with an error of 0.23 eV in a change of contact in spectra, against 0.20 for predicting no change, though it met the bar in devices and, over all the spectra, for a change of channel", "least_change_taken_as_resolved": "0.45 eV"}, "hole barrier": {"bar": "missed, with an error of 0.23 eV in a change of contact in spectra, against 0.20 for predicting no change, though it met the bar in devices and, over all the spectra, for a change of channel", "least_change_taken_as_resolved": "0.45 eV"}}, "failed": {"a barrier's change between two contacts, against spectra": "an error in a change of 0.23 eV, against a bar of 0.40 and 0.20 for predicting no change, though it beat that against devices"}}, "limits": "This is an ideal, clean and static contact to an undoped sheet, unlike a metal that is evaporated straight onto one. The free sheet's edges are moved rigidly, which leaves out the contact's screening of the gap and the mixing of their states. Barriers read from transistors can be far lower. Only pure Fe, Co and Ni have spin, and no charge density wave is looked for, though a contact's free top layer can relax into one. The sheet can shift one thin slab's work function by up to about 0.3 eV.", "definitions": "The electron barrier is the sheet's conduction edge less the Fermi level, and the hole barrier the Fermi level less its valence edge. The spacing is between the two facing planes of atoms. The work of separation parts the two without letting either relax.", "free_sheet": {"structure": "MoSi₂N₄ type (α₁)", "lattice_A": [2.892, 2.892], "ionisation_energy_eV": 5.548, "electron_affinity_eV": 2.854}, "values": {"electron_barrier_eV": 1.879, "hole_barrier_eV": 0.815, "work_function_of_slab_underside_eV": 5.131, "vacuum_level_change_on_adding_sheet_eV": -0.391, "rigid_work_of_separation_J_per_m2": 0.328, "spacing_between_outer_planes_A": 3.349}, "cells": [{"contact_thickness": "9 planes", "contact_strains": [0.0195, 0.0195], "area_A2": 50.7, "weight": 0.5, "values": {"electron_barrier_eV": 1.828, "hole_barrier_eV": 0.866, "work_function_of_slab_underside_eV": 5.096, "vacuum_level_change_on_adding_sheet_eV": -0.405, "rigid_work_of_separation_J_per_m2": 0.33, "spacing_between_outer_planes_A": 3.34}, "largest_force_eV_per_A": 0.016, "structure_from_learned_potential": {"cell_A": [[-1.446, 7.513, 0.0], [-5.784, -5.009, 0.0], [0.0, 0.0, 31.984]], "symbols": ["W", "N", "Si", "N", "N", "Si", "N", "W", "N", "Si", "N", "N", "Si", "N", "W", "N", "Si", "N", "N", "Si", "N", "W", "N", "Si", "N", "N", "Si", "N", "W", "N", "Si", "N", "N", "Si", "N", "W", "N", "Si", "N", "N", "Si", "N", "W", "N", "Si", "N", "N", "Si", "N", "Si", "Si", "Si", "Si", "Co", "Co", "Co", "Co", "Si", "Si", "Si", "Si", "Si", "Si", "Si", "Si", "Co", "Co", "Co", "Co", "Si", "Si", "Si", "Si", "Si", "Si", "Si", "Si", "Co", "Co", "Co", "Co", "Si", "Si", "Si", "Si"], "positions_A": [[-11.563, -0.012, 21.48], [-11.563, 1.658, 22.75], [-11.563, 1.656, 24.475], [-10.116, 0.822, 24.984], [-11.563, 1.658, 20.212], [-11.562, 1.658, 18.486], [-10.117, 0.823, 17.986], [-13.009, 2.493, 21.48], [-13.009, 4.162, 22.75], [-13.009, 4.161, 24.475], [-11.562, 3.326, 24.983], [-13.009, 4.162, 20.21], [-13.009, 4.162, 18.484], [-11.563, 3.327, 17.986], [-10.116, 2.492, 21.48], [-10.117, 4.162, 22.75], [-10.117, 4.16, 24.475], [-8.671, 3.326, 24.984], [-10.117, 4.161, 20.21], [-10.116, 4.163, 18.482], [-8.67, 3.328, 17.985], [-11.563, 4.997, 21.48], [-11.563, 6.667, 22.75], [-11.563, 6.665, 24.475], [-10.117, 5.831, 24.984], [-11.564, 6.667, 20.21], [-11.562, 6.665, 18.482], [-10.117, 5.832, 17.986], [-7.225, 2.493, 21.48], [-7.226, 4.162, 22.75], [-7.225, 4.16, 24.475], [-5.779, 3.326, 24.984], [-7.225, 4.162, 20.211], [-7.224, 4.161, 18.484], [-5.779, 3.327, 17.983], [-8.671, 4.998, 21.48], [-8.672, 6.667, 22.75], [-8.671, 6.665, 24.475], [-7.225, 5.831, 24.984], [-8.671, 6.667, 20.21], [-8.672, 6.667, 18.482], [-7.225, 5.832, 17.986], [-10.117, 7.502, 21.48], [-10.117, 9.171, 22.75], [-10.117, 9.169, 24.476], [-8.671, 8.335, 24.984], [-10.117, 9.171, 20.211], [-10.116, 9.172, 18.484], [-8.671, 8.336, 17.983], [-0.726, 3.758, 14.279], [-3.614, 1.251, 14.279], [-0.002, -0.002, 14.274], [-2.896, -2.509, 14.28], [-2.171, -0.424, 13.68], [-5.063, -2.927, 13.68], [-2.894, 3.333, 13.677], [-5.785, 0.829, 13.68], [-1.446, 1.666, 12.948], [-4.339, -0.838, 12.951], [-2.17, 5.424, 12.948], [-5.062, 2.918, 12.948], [-5.784, 0.835, 11.394], [-2.892, 3.339, 11.394], [-5.061, -2.922, 11.394], [-2.169, -0.417, 11.394], [-1.446, 1.67, 10.646], [-4.338, -0.835, 10.646], [-2.169, 5.426, 10.646], [-5.061, 2.922, 10.646], [-0.723, 3.757, 9.896], [-3.615, 1.252, 9.896], [0.0, 0.0, 9.896], [-2.892, -2.504, 9.896], [-5.061, 2.922, 8.332], [-2.169, 5.426, 8.332], [-4.338, -0.835, 8.332], [-1.446, 1.67, 8.332], [-0.723, 3.757, 7.597], [-3.615, 1.252, 7.597], [0.0, 0.0, 7.597], [-2.892, -2.504, 7.597], [-5.784, 0.835, 7.0], [-2.892, 3.339, 7.0], [-5.061, -2.922, 7.0], [-2.169, -0.417, 7.0]]}, "structure_after_dft": {"cell_A": [[-1.446, 7.513, 0.0], [-5.784, -5.009, 0.0], [0.0, 0.0, 31.984]], "symbols": ["W", "N", "Si", "N", "N", "Si", "N", "W", "N", "Si", "N", "N", "Si", "N", "W", "N", "Si", "N", "N", "Si", "N", "W", "N", "Si", "N", "N", "Si", "N", "W", "N", "Si", "N", "N", "Si", "N", "W", "N", "Si", "N", "N", "Si", "N", "W", "N", "Si", "N", "N", "Si", "N", "Si", "Si", "Si", "Si", "Co", "Co", "Co", "Co", "Si", "Si", "Si", "Si", "Si", "Si", "Si", "Si", "Co", "Co", "Co", "Co", "Si", "Si", "Si", "Si", "Si", "Si", "Si", "Si", "Co", "Co", "Co", "Co", "Si", "Si", "Si", "Si"], "positions_A": [[-11.569, -0.019, 21.318], [-11.569, 1.651, 22.568], [-11.569, 1.651, 24.302], [-10.122, 0.816, 24.796], [-11.569, 1.651, 20.067], [-11.569, 1.651, 18.334], [-10.124, 0.815, 17.844], [-13.015, 2.486, 21.318], [-13.015, 4.156, 22.568], [-13.015, 4.156, 24.302], [-11.569, 3.321, 24.796], [-13.014, 4.155, 20.066], [-13.015, 4.155, 18.331], [-11.567, 3.32, 17.844], [-10.123, 2.486, 21.318], [-10.123, 4.155, 22.568], [-10.123, 4.156, 24.302], [-8.677, 3.321, 24.796], [-10.122, 4.155, 20.068], [-10.121, 4.156, 18.335], [-8.676, 3.322, 17.842], [-11.569, 4.99, 21.318], [-11.569, 6.66, 22.568], [-11.569, 6.66, 24.302], [-10.123, 5.825, 24.796], [-11.57, 6.66, 20.068], [-11.569, 6.658, 18.335], [-10.123, 5.825, 17.849], [-7.231, 2.486, 21.316], [-7.231, 4.155, 22.568], [-7.231, 4.155, 24.302], [-5.785, 3.321, 24.796], [-7.231, 4.156, 20.066], [-7.23, 4.155, 18.331], [-5.784, 3.32, 17.842], [-8.677, 4.99, 21.318], [-8.677, 6.66, 22.568], [-8.677, 6.66, 24.302], [-7.231, 5.825, 24.796], [-8.676, 6.66, 20.068], [-8.679, 6.661, 18.335], [-7.232, 5.827, 17.844], [-10.123, 7.495, 21.318], [-10.122, 9.164, 22.568], [-10.123, 9.164, 24.302], [-8.677, 8.33, 24.796], [-10.124, 9.164, 20.066], [-10.123, 9.165, 18.331], [-8.678, 8.329, 17.842], [-0.718, 3.76, 14.503], [-3.614, 1.252, 14.503], [0.002, 0.003, 14.504], [-2.892, -2.499, 14.503], [-2.167, -0.413, 13.9], [-5.057, -2.919, 13.9], [-2.89, 3.342, 13.912], [-5.782, 0.837, 13.9], [-1.443, 1.674, 13.236], [-4.336, -0.832, 13.238], [-2.169, 5.429, 13.236], [-5.058, 2.923, 13.236], [-5.784, 0.835, 11.626], [-2.892, 3.339, 11.626], [-5.061, -2.922, 11.626], [-2.169, -0.417, 11.626], [-1.446, 1.67, 10.933], [-4.338, -0.835, 10.933], [-2.169, 5.426, 10.933], [-5.061, 2.922, 10.933], [-0.723, 3.757, 10.236], [-3.615, 1.252, 10.236], [0.0, 0.0, 10.236], [-2.892, -2.504, 10.236], [-5.061, 2.922, 8.629], [-2.169, 5.426, 8.629], [-4.338, -0.835, 8.629], [-1.446, 1.67, 8.629], [-0.723, 3.757, 7.959], [-3.615, 1.252, 7.959], [0.0, 0.0, 7.959], [-2.892, -2.504, 7.959], [-5.784, 0.835, 7.352], [-2.892, 3.339, 7.352], [-5.061, -2.922, 7.352], [-2.169, -0.417, 7.352]]}}, {"contact_thickness": "12 planes", "contact_strains": [0.0195, 0.0195], "area_A2": 50.7, "weight": 0.5, "values": {"electron_barrier_eV": 1.93, "hole_barrier_eV": 0.764, "work_function_of_slab_underside_eV": 5.165, "vacuum_level_change_on_adding_sheet_eV": -0.376, "rigid_work_of_separation_J_per_m2": 0.327, "spacing_between_outer_planes_A": 3.358}, "largest_force_eV_per_A": 0.007, "structure_from_learned_potential": {"cell_A": [[-1.446, 7.513, 0.0], [-5.784, -5.009, 0.0], [0.0, 0.0, 35.0]], "symbols": ["W", "N", "Si", "N", "N", "Si", "N", "W", "N", "Si", "N", "N", "Si", "N", "W", "N", "Si", "N", "N", "Si", "N", "W", "N", "Si", "N", "N", "Si", "N", "W", "N", "Si", "N", "N", "Si", "N", "W", "N", "Si", "N", "N", "Si", "N", "W", "N", "Si", "N", "N", "Si", "N", "Si", "Si", "Si", "Si", "Co", "Co", "Co", "Co", "Si", "Si", "Si", "Si", "Si", "Si", "Si", "Si", "Co", "Co", "Co", "Co", "Si", "Si", "Si", "Si", "Si", "Si", "Si", "Si", "Co", "Co", "Co", "Co", "Si", "Si", "Si", "Si", "Si", "Si", "Si", "Si", "Co", "Co", "Co", "Co", "Si", "Si", "Si", "Si"], "positions_A": [[-7.232, -2.51, 24.496], [-7.233, -0.84, 25.766], [-7.233, -0.842, 27.491], [-5.787, -1.676, 27.999], [-7.232, -0.84, 23.227], [-7.232, -0.842, 21.499], [-5.785, -1.676, 21.002], [-8.678, -0.006, 24.496], [-8.679, 1.664, 25.766], [-8.679, 1.662, 27.491], [-7.233, 0.828, 28.0], [-8.678, 1.663, 23.227], [-8.676, 1.663, 21.5], [-7.231, 0.828, 21.0], [-5.787, -0.006, 24.496], [-5.787, 1.664, 25.766], [-5.787, 1.662, 27.492], [-4.341, 0.828, 27.999], [-5.786, 1.664, 23.227], [-5.786, 1.663, 21.5], [-4.339, 0.828, 21.002], [-7.232, 2.498, 24.497], [-7.233, 4.168, 25.766], [-7.233, 4.167, 27.491], [-5.787, 3.333, 28.0], [-7.232, 4.168, 23.227], [-7.23, 4.166, 21.5], [-5.785, 3.332, 21.0], [-2.894, -0.006, 24.496], [-2.895, 1.664, 25.766], [-2.896, 1.662, 27.491], [-1.449, 0.828, 28.0], [-2.894, 1.663, 23.227], [-2.892, 1.663, 21.499], [-1.447, 0.829, 21.001], [-4.34, 2.498, 24.496], [-4.341, 4.168, 25.766], [-4.342, 4.167, 27.491], [-2.895, 3.333, 28.0], [-4.341, 4.168, 23.227], [-4.339, 4.166, 21.499], [-2.893, 3.332, 21.003], [-5.786, 5.003, 24.496], [-5.787, 6.673, 25.766], [-5.788, 6.671, 27.492], [-4.341, 5.837, 27.999], [-5.786, 6.672, 23.228], [-5.785, 6.672, 21.502], [-4.339, 5.837, 21.002], [-0.728, 3.758, 17.294], [-3.615, 1.252, 17.294], [-0.003, -0.001, 17.289], [-2.896, -2.508, 17.294], [-2.172, -0.423, 16.696], [-5.064, -2.927, 16.695], [-2.895, 3.334, 16.692], [-5.786, 0.83, 16.696], [-1.447, 1.667, 15.967], [-4.34, -0.837, 15.97], [-2.172, 5.424, 15.967], [-5.064, 2.919, 15.967], [-5.784, 0.835, 14.412], [-2.892, 3.339, 14.412], [-5.061, -2.922, 14.412], [-2.169, -0.417, 14.412], [-1.446, 1.67, 13.668], [-4.338, -0.835, 13.668], [-2.169, 5.426, 13.668], [-5.061, 2.922, 13.668], [-0.723, 3.757, 12.942], [-3.615, 1.252, 12.942], [0.0, 0.0, 12.942], [-2.892, -2.504, 12.942], [-5.061, 2.922, 11.367], [-2.169, 5.426, 11.367], [-4.338, -0.835, 11.367], [-1.446, 1.67, 11.367], [-0.723, 3.757, 10.638], [-3.615, 1.252, 10.638], [0.0, 0.0, 10.638], [-2.892, -2.504, 10.638], [-5.784, 0.835, 9.892], [-2.892, 3.339, 9.892], [-5.061, -2.922, 9.892], [-2.169, -0.417, 9.892], [-2.892, -2.504, 8.329], [0.0, 0.0, 8.329], [-3.615, 1.252, 8.329], [-0.723, 3.757, 8.329], [-5.784, 0.835, 7.598], [-2.892, 3.339, 7.598], [-5.061, -2.922, 7.598], [-2.169, -0.417, 7.598], [-5.061, 2.922, 7.0], [-2.169, 5.426, 7.0], [-4.338, -0.835, 7.0], [-1.446, 1.67, 7.0]]}, "structure_after_dft": {"cell_A": [[-1.446, 7.513, 0.0], [-5.784, -5.009, 0.0], [0.0, 0.0, 35.0]], "symbols": ["W", "N", "Si", "N", "N", "Si", "N", "W", "N", "Si", "N", "N", "Si", "N", "W", "N", "Si", "N", "N", "Si", "N", "W", "N", "Si", "N", "N", "Si", "N", "W", "N", "Si", "N", "N", "Si", "N", "W", "N", "Si", "N", "N", "Si", "N", "W", "N", "Si", "N", "N", "Si", "N", "Si", "Si", "Si", "Si", "Co", "Co", "Co", "Co", "Si", "Si", "Si", "Si", "Si", "Si", "Si", "Si", "Co", "Co", "Co", "Co", "Si", "Si", "Si", "Si", "Si", "Si", "Si", "Si", "Co", "Co", "Co", "Co", "Si", "Si", "Si", "Si", "Si", "Si", "Si", "Si", "Co", "Co", "Co", "Co", "Si", "Si", "Si", "Si"], "positions_A": [[-7.238, -2.518, 24.307], [-7.239, -0.848, 25.558], [-7.239, -0.848, 27.292], [-5.793, -1.683, 27.786], [-7.238, -0.848, 23.058], [-7.24, -0.847, 21.324], [-5.793, -1.681, 20.833], [-8.685, -0.013, 24.307], [-8.684, 1.656, 25.558], [-8.684, 1.656, 27.292], [-7.239, 0.821, 27.786], [-8.685, 1.656, 23.055], [-8.685, 1.657, 21.32], [-7.24, 0.821, 20.831], [-5.793, -0.013, 24.307], [-5.793, 1.656, 25.558], [-5.793, 1.656, 27.292], [-4.347, 0.821, 27.786], [-5.792, 1.656, 23.055], [-5.793, 1.656, 21.32], [-4.345, 0.821, 20.833], [-7.239, 2.491, 24.306], [-7.239, 4.16, 25.558], [-7.239, 4.16, 27.292], [-5.793, 3.326, 27.786], [-7.238, 4.161, 23.055], [-7.238, 4.161, 21.32], [-5.792, 3.325, 20.831], [-2.901, -0.014, 24.308], [-2.901, 1.656, 25.558], [-2.901, 1.656, 27.292], [-1.455, 0.821, 27.786], [-2.9, 1.656, 23.058], [-2.899, 1.657, 21.324], [-1.454, 0.823, 20.831], [-4.347, 2.491, 24.307], [-4.347, 4.16, 25.558], [-4.347, 4.16, 27.292], [-2.901, 3.326, 27.786], [-4.348, 4.161, 23.058], [-4.347, 4.159, 21.324], [-2.901, 3.326, 20.839], [-5.793, 4.995, 24.308], [-5.793, 6.665, 25.558], [-5.793, 6.665, 27.292], [-4.347, 5.83, 27.786], [-5.793, 6.665, 23.057], [-5.793, 6.665, 21.324], [-4.348, 5.829, 20.833], [-0.72, 3.756, 17.474], [-3.617, 1.248, 17.474], [-0.0, -0.0, 17.476], [-2.894, -2.502, 17.474], [-2.169, -0.417, 16.87], [-5.061, -2.923, 16.87], [-2.892, 3.339, 16.879], [-5.785, 0.834, 16.87], [-1.446, 1.67, 16.169], [-4.338, -0.835, 16.169], [-2.17, 5.426, 16.169], [-5.061, 2.921, 16.169], [-5.784, 0.835, 14.598], [-2.892, 3.339, 14.598], [-5.061, -2.922, 14.598], [-2.169, -0.417, 14.598], [-1.446, 1.67, 13.872], [-4.338, -0.835, 13.872], [-2.169, 5.426, 13.872], [-5.061, 2.922, 13.872], [-0.723, 3.757, 13.198], [-3.615, 1.252, 13.198], [0.0, 0.0, 13.198], [-2.892, -2.504, 13.198], [-5.061, 2.922, 11.565], [-2.169, 5.426, 11.565], [-4.338, -0.835, 11.565], [-1.446, 1.67, 11.565], [-0.723, 3.757, 10.893], [-3.615, 1.252, 10.893], [0.0, 0.0, 10.893], [-2.892, -2.504, 10.893], [-5.784, 0.835, 10.164], [-2.892, 3.339, 10.164], [-5.061, -2.922, 10.164], [-2.169, -0.417, 10.164], [-2.892, -2.504, 8.594], [0.0, 0.0, 8.594], [-3.615, 1.252, 8.594], [-0.723, 3.757, 8.594], [-5.784, 0.835, 7.89], [-2.892, 3.339, 7.89], [-5.061, -2.922, 7.89], [-2.169, -0.417, 7.89], [-5.061, 2.922, 7.282], [-2.169, 5.426, 7.282], [-4.338, -0.835, 7.282], [-1.446, 1.67, 7.282]]}}], "run_times": ["starting structure from the learned potential PET-MAD, 2 runs (85 to 97 atoms): 91 to 95 s each on 16 vCPUs (AMD EPYC).", "r²SCAN+rVV10 relaxation in our DFT code (85 atoms): 934 s on 16 vCPUs (Intel Xeon).", "r²SCAN+rVV10 single point in our DFT code, 2 runs (85 to 97 atoms): 114 to 166 s each on 60 vCPUs (AMD EPYC, Intel Xeon).", "r²SCAN+rVV10 single points on the whole and its two parts in our DFT code (85 atoms): 213 s on 16 vCPUs (Intel Xeon).", "r²SCAN+rVV10 relaxation in our DFT code (97 atoms): 938 s on 60 vCPUs (Intel Xeon).", "r²SCAN+rVV10 single points on the whole and its two parts in our DFT code (97 atoms): 95 s on 60 vCPUs (AMD EPYC)."]}